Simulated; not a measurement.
{"formula": "AuRuF6", "space_group": "C2/m", "property": "Mössbauer parameters", "of": {"nucleus": "99Ru"}, "method": {"name": "r²SCAN+rVV10", "program": "dft", "known_error": "In our tests its isomer shifts missed 11 measured ones by 0.06 mm/s on average, of a range of 1.9."}, "notes": ["The parameters are for atoms at rest. Velocities are for the γ ray of 89.4 keV. The coupling is eQVzz, for the excited level's tabulated quadrupole moment Q of +231 mb (Stone, IAEA, INDC(NDS)-0833, 2021).", "The hyperfine field rests on the calculated magnetic order, leaves out its orbital and dipolar parts, which can be as large, and isn't given as a value. In our tests on two oxides, with parallel spins, it was 0.9 and 2.9 times the measured one.", "The isomer shift is against Ru metal, from the density at the nucleus by a straight line that is fitted to the measured shifts of 11 sites. Four of those are complex ions, which we calculated in salts of our own choice. We haven't compared this nucleus's calculated couplings with measured ones.", "Spin–orbit coupling is left out, which can move the gradients at and beside Au. In our tests it moved some heavy elements' by next to nothing, and Bi's in Bi₂Se₃ by over half.", "The gradients are those of the magnetic state, whose order, uneven filling of the orbitals or slight distortion can give a site a gradient or an asymmetry that the structure's symmetry forbids.", "The gradient at Ru depends on how its open d shell is filled, which spin–orbit coupling, left out here, can change. In our tests on four salts of Fe with nearly degenerate d orbitals, the splittings were mostly 1.6 to 3 times too large.", "The remaining notes are on the crystal's structure and ground state.", "Without a U, the gap in r²SCAN+rVV10 of a compound with moments on an open d shell can be several times too narrow.", "With spin–orbit coupling a gap in r²SCAN+rVV10 is usually too narrow, so it needn't be nearer the real one than the gap without.", "The magnetic orders were compared without spin–orbit coupling, which is strong on Ru, and can change which is lowest.", "r²SCAN+rVV10 can choose the wrong magnetic order, or give one to a crystal that really has none."], "values": {"sites": {"Ru": {"isomer_shift_mm_per_s": -0.05, "quadrupole_coupling_mm_per_s": 0.6, "Vzz_1e21_V_per_m2": 7.73, "asymmetry": 0.36, "Vzz_axis": "towards a neighbouring F", "contact_hyperfine_field_T": null}}}, "structure": {"cell": {"a": 5.824, "b": 7.724, "c": 4.793, "beta": 94.38}, "sites": [["Au", "2a", 0, 0, 0], ["Ru", "2d", 0, 0.5, 0.5], ["F", "4i", 0.2071, 0, 0.6509], ["F", "8j", 0.1121, 0.3322, 0.7558]], "relaxed_in": "r²SCAN+rVV10", "starting_structure": "a calculated one from the Alexandria database"}, "ground_state": {"method": "r²SCAN+rVV10", "program": "dft", "energy_above_hull_meV_per_atom": 57, "magnetic_order": "antiferromagnetic"}, "notes_on_the_results": {"notes": ["At Ru the calculation gives a contact hyperfine field of size 53.3 T.", "By Löwdin's projections, Ru's d orbitals hold 5.64 electrons, and dxy + dx²−y² − (dxz + dyz)/2 − dz² is +0.03, with z along the axis of Vzz. These counts move charge from anions to cations, so they compare only between sites with like neighbours, and to about 0.03 electron. A positive imbalance makes Vzz more positive, but uneven p orbitals, which aren't counted, often outweigh it."]}, "run_times": {"this_property": ["r²SCAN+rVV10 single point with electric field gradients (16 atoms, 180 k-points, spin-polarised): 17 s on 16 vCPUs (AMD EPYC).", "r²SCAN+rVV10 single point (16 atoms, 180 k-points, spin-polarised): 18 s on 16 vCPUs (AMD EPYC).", "Together these used 9.3 vCPU-minutes."]}}